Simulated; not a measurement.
{"step": "C2* → 2 C*", "face": "TiSi(210)", "about": "Part of a network of reactions for the thermal atomic layer deposition of TiSi on itself. The slab was cut from the crystal at rev-vdW-DF2's lattice (a = 6.520, b = 3.632, c = 4.994 Å), and is 8.2 Å thick, with its lowest 56% of atoms held and Si outermost. In rev-vdW-DF2 it had the lowest surface energy of 38 endings of 9 low-index faces that aren't polar, each in its smallest cell, at chemical potentials midway between those of the film's equilibria with its two neighbouring solids. In rev-vdW-DF2's tests of this slab with Cl, CO and an adatom, a finer k-mesh than the energies' moved an energy of adsorption by up to 0.005 eV (0.3%), a wider cell (where the site was the same) by 0.006 eV (0.4%), and more held layers by 0.03 eV (1.6%), where the percentages are of those energies' mean size.", "method": "Plane-wave PAW DFT in our DFT code. rev-vdW-DF2 made the structures and vibrations, from starts that learned potentials proposed, and r²SCAN+rVV10, optB88-vdW and RPBE are single points on those structures. optB88-vdW is close kin to rev-vdW-DF2, so their agreement shows little, and RPBE has no dispersion, so it binds large fragments too weakly. A star marks what is adsorbed. Each fragment is alone in its cell on a clean face, where a film that grows is crowded and rough. Energies are electronic, with no zero-point energy unless they say so. The slab is Ti32Si32, with its lowest 36 atoms held, in a cell of 0.97 nm² by 22.5 Å, with a dipole correction. Its k-mesh is 2×2 shifted for structures and 3×3 shifted for energies, which are extrapolated from a Gaussian smearing of 0.2 eV. Each energy had a search for lower electronic states. rev-vdW-DF2's also tested for a magnet, and the other methods have spin only where it found one. Wavenumbers are with the slab held still, so by the reduced mass the stretch of a bond to one of its atoms is too low, by up to about half where that atom is much the lighter. Reactants and products are each at their lowest found, and apart, from runs that aren't among those timed here. Atoms count as bonded within 1.22 times the sum of their covalent radii plus 0.1 Å, and hollows of different stacking aren't told apart.", "search": "The learned potential PET-MAD began 18 scans and 40 guesses with the bonds half made, and refined the lowest, which it also tried at 24 other places. Another learned potential climbed from 32 copies of the lowest tops. DFT tried 2 of the lowest paths, and a lower one may exist. Moves between sites and conformers are taken to be faster than the step. One calculator jumped between all these structures, which is the likely cause of any warning on its trajectory's energy.", "known_errors": ["Against 15 barriers of small molecules on Ru, Rh, Ir and NiAl, derived from measurements (three are those of functionals that match molecular beams, one of them RPBE), the mean absolute error was 0.41 eV (46% of the mean size) in rev-vdW-DF2, 0.50 (55%) in r²SCAN+rVV10, 0.35 (39%) in optB88-vdW and 0.16 (18%) in RPBE. On average rev-vdW-DF2 put the 7 from the gas 0.56 eV (77%) too low, the 5 splittings on the surface 0.29 eV (31%) too low and the 3 recombinations 0.28 eV (22%) too high. In rev-vdW-DF2, 29 differences between them of over 0.2 eV (0.87 on average) were 58% off, and 86% had the right sign. So rev-vdW-DF2 missed our pass mark (0.2 eV and 25%, with differences under 50% off and 85% right in sign). RPBE met it. Trends between faces are barely tested. No measured case had a halogen, a precursor or a large ligand, or was on Mo or a silicide.", "No measured case had B, Si, P, a bare cluster or a C–C scission, and the error in an energy of formation grows with each atom.", "A random 162 steps were searched again on PET-MAD alone, about three times as hard and from another seed. In rev-vdW-DF2 its top was over 0.1 eV lower (about 14% of a typical barrier) in 24, and that much higher in 11. Only 10 of the lower ones were converged saddles that lead to the products, and those were at most 0.5 eV lower.", "As a test of the program alone, VASP made r²SCAN+rVV10 single points on the same structures for 1099 steps of smaller fragments without spin. Its barriers differed from our DFT code's by a mean 0.004 eV (0.6% of their mean size), and by at most 0.03."], "outcome": "On the lowest proposed path DFT couldn't converge this step's saddle, so the barrier is only an estimate, which may be too high or too low. The top is no stationary point: DFT relaxed it with its reacting coordinates held where PET-MAD's path was highest, and with springs on any other bond within the adsorbate that was about to part. ", "reaction_energy_eV": {"rev-vdW-DF2": 0.84, "r²SCAN+rVV10": 1.05, "optB88-vdW": 0.7, "RPBE": 1.04, "range": "0.35 eV, 39% of their mean size (0.35 eV without RPBE)", "signs": "agree"}, "in_rev-vdW-DF2": {"apart": {"C2*": "C to 1 Si and 2 Ti (×2)", "C*": "C to 1 Si and 4 Ti"}, "at_the_top": {"bonds_to_the_slab_Å": {"C1–Si(s)": [1.83], "C1–Ti(s)": [1.95, 2.06], "C2–Si(s)": [1.98], "C2–Ti(s)": [2.04, 2.19, 2.25, 2.36]}, "bader_charge_e": -3.17, "bader_charges_e": {"C1": -1.53, "C2": -1.64}, "work_function_eV": {"clean": 4.59, "with_it": 4.71}, "d_band_centre_of_the_bonded_atoms_when_clean_eV": 1.05, "largest_move_of_a_slab_atom_Å": 1.46, "wavenumbers_cm-1": "51 232 349 452 585 687", "structure_Å": "C1 0.00 0.00 0.66; C2 1.63 -1.02 -0.39; Ti(s) -0.24 1.47 -0.76; Ti(s) -0.67 -1.53 -0.33; Si(s) 1.74 0.13 1.21; Ti(s) 1.49 -0.47 -2.57; Ti(s) 1.99 -2.97 -0.86; Ti(s) 3.77 -0.54 -0.36"}}, "notes_on_the_results": {"doubts": ["C* moves an atom of the slab by 1.02 Å, so it doesn't simply lie on the face as that was cut.", "The top moves an atom of the slab by 1.46 Å, so it doesn't simply lie on the face as that was cut."]}, "run_times": ["a search for a fragment's poses with the learned potential PET-MAD (66 atoms): 93 s on 16 vCPUs (AMD EPYC).", "a search for a step's saddles with the learned potential PET-MAD (66 atoms): 603 s on 16 vCPUs (AMD EPYC).", "rev-vdW-DF2 search for a saddle and its ends in our DFT code, with the learned potential PET-MAD choosing the steps, 2 runs (66 atoms): 268 to 1,030 s each on 16 vCPUs (AMD EPYC, Intel Xeon).", "rev-vdW-DF2 relaxation of a slab in our DFT code (64 atoms): 52 s on 16 vCPUs (Intel Xeon).", "rev-vdW-DF2 single point on a slab in our DFT code, with a search for lower electronic states, 3 runs (64 to 66 atoms): 15 to 281 s each on 16 vCPUs (AMD EPYC, Intel Xeon).", "r²SCAN+rVV10 single point on a slab in our DFT code, with a search for lower electronic states, 2 runs (64 to 66 atoms): 110 to 273 s each on 16 vCPUs (Intel Xeon).", "optB88-vdW single point on a slab in our DFT code, with a search for lower electronic states, 2 runs (64 to 66 atoms): 37 to 72 s each on 16 vCPUs (Intel Xeon).", "RPBE single point on a slab in our DFT code, with a search for lower electronic states, 2 runs (64 to 66 atoms): 21 to 58 s each on 16 vCPUs (AMD EPYC, Intel Xeon).", "searches for saddles and their ends with a learned potential, and not DFT (66 atoms): 22 s on one shared H100.", "rev-vdW-DF2 force constants of an adsorbate by finite differences in our DFT code (66 atoms): 128 s on 16 vCPUs (Intel Xeon)."]}